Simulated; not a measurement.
{"formula": "KLi6UO6", "space_group": "R-3m", "property": "refractive index and optical absorption", "method": {"name": "r²SCAN+U by independent particles, moved to HSE06's gap, without excitons, local fields, phonons or spin–orbit coupling", "program": "dft", "known_error": "We have no test on magnets, and in our tests on 54 other crystals with direct gaps over 1.2 eV, it missed the refractive index measured below the gap by 3% on average."}, "notes": ["In a magnet one shift for all transitions is crude, and those within an ion's own shell, which colour many such crystals, are missing. With uranium, spin–orbit coupling could lower the edge by anything from almost nothing to about 1.2 eV, and no value from this spectrum is corrected for that. If p, d or f levels of uranium form a band edge, spin–orbit coupling mixes them, which can brighten a weak or forbidden transition, though not one that parity forbids. r²SCAN+U misplaces the f levels of uranium, so the transitions from or to them are unreliable.", "Spin–orbit coupling, which is left out, splits a partly filled f shell, and may change the gap and this spectrum markedly.", "The onsets share the error of HSE06's gap. We have no test on such magnets, and in our tests on four magnetic dioxides of actinides HSE06 missed the measured gap by 0.3 eV on average.", "Coordinates of k are in the reciprocal axes of the conventional cell.", "The remaining notes are on the crystal's structure and ground state.", "The ground state's moments on uranium are the spins alone, without the orbital moments that spin–orbit coupling brings. The real moments on uranium, and their order, may be quite different, or they may vanish.", "In our tests on UO₂, CeO₂ and CeF₃, the gap in r²SCAN+U was about 1 to 3 eV too narrow (against the measured gaps in Chen and Kaltsoyannis, J. Phys. Chem. C 126, 11426, 2022; Lukens et al., Chemical Science, 2023; and Itoh et al., Journal of Luminescence, 2009).", "With spin–orbit coupling a gap in r²SCAN+U is usually too narrow, so it needn't be nearer the real one than the gap without.", "r²SCAN+U can choose the wrong magnetic order, or give one to a crystal that really has none."], "caution": "The crystal's structure or ground state is in some doubt; see the notes after the results.", "structure": {"cell": {"a": 8.477, "c": 7.391}, "sites": [["K", "3a", 0, 0, 0], ["Li", "18g", 0.3491, 0, 0.5], ["U", "3b", 0, 0, 0.5], ["O", "18h", 0.1267, 0.8733, 0.6515]], "relaxed_in": "r²SCAN+U (U = 1 eV on uranium)", "starting_structure": "a calculated one, made by putting other elements into a structure from the Materials Project or the Crystallography Open Database and relaxing it with the learned potential PET-OMat"}, "values": {"refractive_index_at_long_wavelengths": 1.78, "electronic_permittivity": 3.18, "refractive_index_at_589_nm": 1.81, "refractive_index_at_589_nm_by_polarisation": {"across c": 1.83, "along c": 1.77}, "birefringence_at_long_wavelengths": 0.053, "birefringence_at_589_nm": 0.057, "abbe_number": 41, "onset_of_direct_absorption_at_1_per_μm_eV": 5.6, "onset_above_band_gap_eV": 1.48, "onset_of_direct_absorption_at_10_per_μm_eV": 5.97, "direct_absorption_at_589_nm_per_μm": 0, "efficiency_of_an_ideal_solar_cell_0.5_μm_thick_by_direct_absorption_percent": 0.0}, "ground_state": {"method": "r²SCAN+U", "program": "dft", "energy_above_hull_meV_per_atom": 0, "magnetic_order": "ferromagnetic", "kind_of_order_is_decided_in_this_method": false}, "notes_on_the_results": {"notes": ["Every transition is moved up by 1.29 eV, which makes the least direct gap 4.14 eV, as in HSE06. The band gap in HSE06 is 4.12 eV, and without phonons nothing is absorbed between the two.", "The transition across r²SCAN+U's least direct gap, at the zone-boundary point k = (0.5, 0, 0.5), is forbidden or nearly so: its Kane energy 2|p|²/m is under 0.01 eV. The first transition at that point whose mean Kane energy is 1 eV or more lies 2.22 eV higher.", "Direct absorption that is under 1 per μm, but can still matter in a thick piece, begins at the least direct gap of 4.14 eV.", "The polarisations' onsets lie close together: their spread, from where one reaches 1 per μm to where all do, is 0.01 eV.", "Up to 11 eV, the mean ε₂, smoothed by 0.1 eV, has peaks of 2.7 at 6.5 eV and 5.5 at 10.6 eV.", "The remaining notes are on the crystal's structure and ground state.", "The magnetic order is undecided, since the lowest states are too close to rank with confidence.", "The gap depends on the order: in r²SCAN+U and on the same k-points, another state, with opposed spins and no net moment, has a gap that is 0.07 eV wider."]}, "run_times": {"this_property": ["HSE06 single point with band energies, 2 runs (14 atoms, 54 k-points, bands at 2 k-points, spin-polarised): 74 to 75 s each on 16 vCPUs (Intel Xeon).", "PBEsol+U single point, 2 runs (14 atoms, 3×3×3 k-mesh, spin-polarised): 7 s each on 4 vCPUs (Intel Xeon).", "PBEsol+U search for the lowest filling of the orbitals (14 atoms, 3×3×3 k-mesh, spin-polarised, light settings): 36 s on 4 vCPUs (Intel Xeon).", "r²SCAN+U single point with independent-particle optics, 2 runs (14 atoms, 432 k-points, spin-polarised): 50 s (1 k-point for the optics, 33 empty bands) and 6.8 min (49 empty bands, k·p interpolation between the k-points) on 16 vCPUs (Intel Xeon).", "Together these used 2.8 vCPU-hours."]}}